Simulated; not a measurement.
{"formula": "CrHf3Se8", "space_group": "R-3m", "property": "phonon spectrum", "method": {"name": "harmonic phonons by finite displacements in r²SCAN+rVV10", "program": "The DFT code for the forces and phonopy 4.13 for the interpolation, with our own scripts for the force constants and sums", "known_error": "In our tests on crystals that r²SCAN makes magnetic metals, the highest optical frequency at Γ, without any longitudinal shift, was typically 4% from the measured one and at worst 19% (12 crystals), but it gave a stable ferromagnet (hcp Co) a large imaginary mode in two programs."}, "notes": ["The force constants are from frozen waves at 4 distinct wavevectors, on a superlattice that is at least 14 Å across. The softest waves were calculated again with more k-points.", "The electrons are smeared by 0.15 eV, which weakens any anomaly that comes from the Fermi surface.", "The sums over the modes are given whether or not the crystal survives to each temperature, and leave out anharmonicity, thermal expansion, the electrons' part and the spins' part.", "The k-points can move a metal's low modes far: in our tests a denser mesh raised one by half in one metal, and made a large imaginary one real in another.", "An instability that the Fermi surface causes between the calculated wavevectors could be missed, as could a weak one to a uniform strain.", "The Debye temperature is that of a Debye spectrum with the same mean frequency, and can lie far from the usual one, which rests on the sound waves.", "The dispersion's lines are in the reciprocal axes of the conventional cell, and run from Γ up to the wave that doubles the primitive cell. A point with * is interpolated, which is least sure for the lowest branches, and can make a real mode imaginary.", "Wavevectors q are in the reciprocal axes of the conventional cell.", "The values leave out spin–orbit coupling.", "The remaining notes are on the crystal's structure and ground state.", "Without a U, r²SCAN+rVV10 can turn an insulating sulfide or selenide with moments into a metal, as r²SCAN did GaV₄S₈ in our tests, though most such metals had no gap in HSE06 either.", "r²SCAN+rVV10 can give a metal moments that are too large, or that the real one lacks, and can choose the wrong order."], "caution": "The crystal's structure or ground state is in some doubt; see the notes after the results.", "structure": {"cell": {"a": 7.361, "c": 18.88}, "sites": [["Cr", "3a", 0, 0, 0], ["Hf", "9e", 0.5, 0, 0], ["Se", "6c", 0, 0, 0.2487], ["Se", "18h", 0.1612, 0.8388, 0.0815]], "relaxed_in": "r²SCAN+rVV10", "starting_structure": "a calculated one from the Alexandria database"}, "values": {"has_imaginary_modes": false, "highest_frequency_cm-1": 250, "optical_frequencies_at_gamma_cm-1": [58, 60, 60, 86, 86, 91, 101, 101, 131, 132, 132, 137, 137, 149, 149, 153, 158, 169, 170, 170, 173, 176, 176, 188, 190, 190, 202, 202, 205, 215, 234, 234, 249], "frequencies_at_zone_boundary_cm-1": {"q = (0, 0, 3/2)": [14, 14, 41, 58, 62, 62, 86, 86, 93, 99, 99, 127, 134, 134, 137, 137, 150, 150, 153, 159, 166, 172, 172, 177, 177, 178, 188, 189, 189, 199, 200, 200, 213, 232, 232, 250], "q = (1/2, 0, 1/2)": [34, 39, 46, 56, 60, 78, 80, 86, 92, 94, 105, 116, 132, 138, 139, 150, 153, 158, 161, 162, 162, 166, 178, 178, 178, 184, 188, 192, 194, 196, 198, 203, 205, 227, 227, 240], "q = (0, 1/2, 1)": [37, 44, 47, 56, 61, 77, 79, 84, 92, 96, 103, 119, 131, 138, 139, 150, 153, 160, 160, 160, 164, 167, 178, 178, 179, 183, 189, 192, 194, 194, 197, 200, 206, 227, 227, 239]}, "dispersion_cm-1": {"(ζ, 0, 0)": {"ζ = 0": [0, 0, 0, 58, 60, 60, 86, 86, 91, 101, 101, 131, 132, 132, 137, 137, 149, 149, 153, 158, 169, 170, 170, 173, 176, 176, 188, 190, 190, 202, 202, 205, 215, 234, 234, 249], "ζ = 3/4*": [33, 33, 49, 54, 59, 60, 86, 86, 95, 95, 101, 123, 133, 136, 139, 149, 150, 153, 158, 160, 161, 170, 173, 176, 178, 180, 188, 190, 194, 197, 199, 199, 211, 230, 231, 245], "ζ = 3/2": [37, 44, 47, 56, 61, 77, 79, 84, 92, 96, 103, 119, 131, 138, 139, 150, 153, 160, 160, 160, 164, 167, 178, 178, 179, 183, 189, 192, 194, 194, 197, 200, 206, 227, 227, 239]}, "(ζ, ζ, 0)": {"ζ = 0": [0, 0, 0, 58, 60, 60, 86, 86, 91, 101, 101, 131, 132, 132, 137, 137, 149, 149, 153, 158, 169, 170, 170, 173, 176, 176, 188, 190, 190, 202, 202, 205, 215, 234, 234, 249], "ζ = 1/3*": [39, 40, 52, 61, 62, 70, 78, 83, 94, 96, 109, 110, 135, 136, 149, 149, 151, 158, 158, 163, 164, 171, 171, 172, 175, 191, 191, 193, 195, 195, 198, 201, 202, 226, 227, 238], "ζ = 1/2": [37, 44, 47, 56, 61, 77, 79, 84, 92, 96, 103, 119, 131, 138, 139, 150, 153, 160, 160, 160, 164, 167, 178, 178, 179, 183, 189, 192, 194, 194, 197, 200, 206, 227, 227, 239]}, "(0, 0, ζ)": {"ζ = 0": [0, 0, 0, 58, 60, 60, 86, 86, 91, 101, 101, 131, 132, 132, 137, 137, 149, 149, 153, 158, 169, 170, 170, 173, 176, 176, 188, 190, 190, 202, 202, 205, 215, 234, 234, 249], "ζ = 3/4*": [10, 10, 28, 58, 61, 61, 86, 86, 92, 100, 100, 129, 133, 133, 137, 137, 150, 150, 153, 159, 167, 171, 171, 175, 176, 176, 188, 189, 189, 201, 201, 202, 214, 233, 233, 250], "ζ = 3/2": [14, 14, 41, 58, 62, 62, 86, 86, 93, 99, 99, 127, 134, 134, 137, 137, 150, 150, 153, 159, 166, 172, 172, 177, 177, 178, 188, 189, 189, 199, 200, 200, 213, 232, 232, 250]}}, "density_of_states": {"bin_width_cm-1": 20, "percent_of_modes": [1, 4, 8, 6, 10, 4, 8, 13, 16, 17, 5, 7, 2]}, "mean_frequency_cm-1": 144, "mean_frequency_by_element_cm-1": {"Cr": 194, "Hf": 107, "Se": 151}, "debye_temperature_of_the_mean_frequency_K": 276, "widest_gap_cm-1": 11, "branch_groups": [{"branches": 33, "range_cm-1": [0, 215], "kinetic_energy_percent": {"Se": 70, "Hf": 27}}, {"branches": 3, "range_cm-1": [226, 250], "kinetic_energy_percent": {"Cr": 66, "Se": 27}}], "zero_point_energy_meV_per_atom": 26.8, "vibrational_free_energy_meV_per_atom": {"50 K": 26, "100 K": 21, "200 K": -2, "298 K": -35, "600 K": -182, "1000 K": -437}, "vibrational_entropy_J_per_K_mol_atoms": {"50 K": 5.1, "100 K": 14.1, "200 K": 28.2, "298 K": 37.5, "600 K": 54.5, "1000 K": 67.2}, "isochoric_heat_capacity_J_per_K_mol_atoms": {"50 K": 8.6, "100 K": 17.4, "200 K": 22.6, "298 K": 23.8, "600 K": 24.7, "1000 K": 24.8}, "isochoric_specific_heat_at_298_K_J_per_g_K": 0.234, "mean_on_site_force_constant_N_per_m": {"Cr": 128, "Hf": 157, "Se": 117}, "rms_displacement_along_one_axis_at_298_K_Å": {"Cr": 0.104, "Hf": 0.108, "Se": 0.105}, "rms_displacement_along_one_axis_at_0_K_Å": {"Cr": 0.046, "Hf": 0.036, "Se": 0.042}, "rms_displacement_by_axis_at_298_K_Å": {"Cr": {"c": 0.121, "perpendicular to c": 0.095}, "Hf": {"c": 0.135, "perpendicular to c": 0.091}, "Se": {"c": 0.116, "perpendicular to c": 0.099}}}, "ground_state": {"method": "r²SCAN+rVV10", "program": "dft", "energy_above_hull_meV_per_atom": 50, "magnetic_order": "antiferromagnetic", "kind_of_order_is_decided_in_this_method": false}, "notes_on_the_results": {"notes": ["The zone's boundary is listed only where a wave doubles the cell. The softest mode there has 51% of its kinetic energy on Se and 45% on Hf, and moves the atoms mostly perpendicular to c.", "The forces are those of its calculated antiferromagnetic order at 0 K.", "The remaining notes are on the crystal's structure and ground state.", "The crystal's relaxation began in space group C2/m with 12 atoms in the primitive cell, and ended within 0.03 Å of the higher symmetry of space group R-3m.", "The magnetic order is undecided, since the lowest states are too close to rank with confidence.", "The ground state's Fermi level lies about 0.5 eV below a gap of about 0.7 eV, with 2 holes between them for every 24 atoms."]}, "run_times": {"this_property": ["r²SCAN+rVV10 single point, 48 runs (spin-polarised): from 83 s (24 atoms, 108 k-points) to 13 min (24 atoms, 256 k-points) on 16 vCPUs, summing to 4.0 h.", "phonopy, phonon spectrum and thermal properties from given force constants (12 atoms): 2 s on 4 vCPUs (AMD EPYC).", "phonopy, phonon density of states from given force constants (12 atoms): 2 s on 4 vCPUs (AMD EPYC).", "phonopy, phonon dispersion from given force constants (12 atoms): 1 s on 4 vCPUs (AMD EPYC).", "Together these used 65 vCPU-hours."]}}